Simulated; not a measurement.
{"formula": "CaSnSe2F", "space_group": "P4/nmm", "property": "one free layer's structure and bands, and the energy to peel it off the crystal", "method": {"name": "r²SCAN+rVV10", "program": "dft", "known_error": "In our tests its exfoliation energies lay within the wide scatter of measurements for three crystals and 35% under the one measurement for a fourth, and of gapless layers only graphene has been compared, whose work function it put 0.3 eV too low."}, "notes": ["The layer's values leave out spin–orbit coupling.", "The layer was relaxed with about 14 Å of vacuum between its images, keeping its symmetry, and wasn't tested for distortions or unstable vibrations. Its cell is converged to about 0.3% by its stress, with any steps made between relaxations in fixed cells.", "The space group and the ground state are the bulk crystal's, as are the sizes of the errors in the later notes, though their warnings about the method hold for the layer too."], "caution": "Some of these results are doubtful; see the notes after them.", "structure": {"free_layer": {"layer_group_in_its_standard_setting": "p4/nmm", "cell": {"a": 3.863, "b": 3.863, "gamma": 90.0}, "columns": ["element", "x", "y", "height_Å"], "atoms": [["Ca", 0.5, 0.5, -1.325], ["Ca", 0.0, 0.0, 1.325], ["Sn", 0.0, 0.0, -5.188], ["Sn", 0.5, 0.5, 5.188], ["Se", 0.5, 0.5, -5.91], ["Se", 0.0, 0.0, -2.665], ["Se", 0.5, 0.5, 2.665], ["Se", 0.0, 0.0, 5.91], ["F", 0.0, 0.5, 0.0], ["F", 0.5, 0.0, 0.0]], "relaxed_in": "r²SCAN+rVV10"}, "bulk_crystal": {"origin_choice": 2, "cell": {"a": 3.875, "c": 14.801}, "sites": [["Ca", "2c", 0.25, 0.25, 0.0891], ["Sn", "2c", 0.25, 0.25, 0.6499], ["Se", "2c", 0.25, 0.25, 0.3962], ["Se", "2c", 0.25, 0.25, 0.8206], ["F", "2a", 0.75, 0.25, 0]], "relaxed_in": "r²SCAN+rVV10", "starting_structure": "a calculated one from the Alexandria database"}}, "values": {"exfoliation_energy_meV_per_Å2": 23.5, "exfoliation_energy_meV_per_atom": 35, "layer_band_gap_eV": 0.0, "layer_states_at_fermi_level_per_eV_per_atom": 0.11, "layer_work_function_eV": 5.13, "layer_magnetic_order": "none", "layer_thickness_between_outermost_nuclei_Å": 11.82, "layer_strain_when_freed_percent": -0.3, "layer_spacing_in_the_crystal_Å": 14.8, "shortest_contact_between_layers_Å": 3.76}, "ground_state": {"method": "r²SCAN+rVV10", "program": "dft", "energy_above_hull_meV_per_atom": 37, "magnetic_order": "none"}, "notes_on_the_results": {"notes": ["The shortest contact between the crystal's layers is Sn–Se, which may be partly a chemical bond, unlike those in the van der Waals crystals of our tests."]}, "run_times": {"this_property": ["r²SCAN+rVV10 single point, 5 runs (10 atoms, 980 k-points): 12 to 29 s each on 16 vCPUs (AMD EPYC), summing to 1.9 min.", "r²SCAN+rVV10 single point, 2 runs (10 atoms, 196 k-points, cell with vacuum): 22 to 26 s each on 4 vCPUs (AMD EPYC).", "r²SCAN+rVV10 relaxation in a fixed cell, 3 runs (10 atoms, 196 k-points, cell with vacuum): from 13 s to 14 s (both of those: 5 steps) on 16 vCPUs (AMD EPYC), summing to 40 s.", "r²SCAN+rVV10 single point with band energies (10 atoms, 196 k-points, bands at 77 k-points, cell with vacuum): 21 s on 16 vCPUs (AMD EPYC).", "Together these used 49 vCPU-minutes."]}}